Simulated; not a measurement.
{"formula": "VMn4Ga3", "space_group": "P4/mmm", "property": "optical response and colour of a metal", "method": {"name": "r²SCAN", "program": "dft", "known_error": "In our tests on 21 metals, its reflectance near 633 nm missed the measured one by 4 percentage points in the median, but by 19 to 28 in copper, TiN and AuAl₂, and in an earlier test by 38 in VN."}, "notes": ["The spectrum is that of independent particles, without local fields or spin–orbit coupling. The free electrons' damping isn't calculated, but taken as 0.1 eV. The transitions between bands are smeared by 0.1 eV, and their lifetimes, which would smooth peaks and dips, are left out.", "A reflectance is a flat surface's at normal incidence, and the colour is that of its mirror reflection in daylight. They and ε are means over polarisations. The film is free-standing and has that mean ε, and the sunlight is AM1.5G. The sphere is far smaller than the wavelength, and a value for a range is a mean over photon energy.", "These are the figures of the magnetic order that is given, and can change much with that order. The plasma energy and colour can be far off if the moments are false.", "The lowest plasmon is taken as the first energy at which ε₁ rises through zero with an ε₂ under 2, or under 5 if that zero is sharp. The strongest peak of energy loss can lie far higher. Over 8 eV ε₁ often grazes zero, so the plasmon can be many eV wide, and another zero could have counted. Its energy hasn't been tested against measurement.", "The remaining notes are on the crystal's structure and ground state.", "r²SCAN can give a metal moments that are too large, or that the real one lacks, and can choose the wrong order.", "r²SCAN's large moments on Mn made several metals' volumes over 5% too large in our tests."], "structure": {"cell": {"a": 3.134, "c": 11.579}, "sites": [["V", "1a", 0, 0, 0], ["Mn", "2h", 0.5, 0.5, 0.122], ["Mn", "2h", 0.5, 0.5, 0.3754], ["Ga", "1b", 0, 0, 0.5], ["Ga", "2g", 0, 0, 0.2454]], "relaxed_in": "r²SCAN", "starting_structure": "a calculated one from the Alexandria database"}, "values": {"unscreened_plasma_energy_of_free_electrons_eV": 4.18, "least_unscreened_plasma_energy_over_polarisations_eV": 2.37, "polarisation_of_plasmon_and_onset": "across c", "lowest_plasmon_eV": 15.57, "interband_onset_eV": null, "reflectance_percent": {"450 nm": 49, "550 nm": 50, "633 nm": 55, "650 nm": 56}, "permittivity_at_633_nm": {"ε1": -0.85, "ε2": 21}, "interband_ε2": {"0.5 eV": 49, "0.75 eV": 30, "1 eV": 24, "1.25 eV": 27, "1.5 eV": 26, "2 eV": 20, "3 eV": 16, "5 eV": 11}, "plasmonic_quality_−ε1/ε2_at_633_nm": 0.04, "colour_CIELAB": {"L*": 77, "a*": 3, "b*": 2, "C*": 4}, "sunlight_absorbed_by_an_opaque_piece_percent": 44, "daylight_through_a_10_nm_film_percent": 25, "width_of_hyperbolic_range_eV": 0.0, "absorption_of_a_small_sphere_in_water_um2_per_um3": {"400 to 700 nm": 14, "700 to 1350 nm": 5.1}, "mean_interband_ε2_from_800_to_2500_nm": 29}, "ground_state": {"method": "r²SCAN", "program": "dft", "energy_above_hull_meV_per_atom": 54, "magnetic_order": "ferrimagnetic"}, "notes_on_the_results": {"notes": ["The free electrons' plasma energy is 4.18 eV (4.8 across c and 2.4 along c). The plasmon is given for light polarised across c, where the crystal conducts best. That polarisation's ε₁ first rises through zero at 1.03 eV, but with an ε₂ of 21 that is too damped to count as a plasmon. The lowest zero that is sharp, or has little loss, is the plasmon at 15.57 eV.", "For light polarised across c, the ε₂ of the transitions between bands is already over 1 at 0.3 eV, the lowest energy that is looked at, so no onset is given. A clear window, in which it stays under 1 just above the plasmon, is looked for only where the plasmon lies under 5 eV.", "At 633 nm, depending on the polarisation, it reflects 54% across c and 57% along c, a contrast of 3 points.", "The absorption of a small sphere of it in water has no strong, clear peak between 0.5 and 5 eV, but rises to 45 μm² per μm³ by 5 eV. The sphere's plasmon needs ε₁ near −3.5 and a small ε₂.", "From 0.72 eV to 1.02 eV, ε₁ is negative for one polarisation and positive for another, and that is the widest of several such stretches. But to count as hyperbolic it has to be larger in size than ε₂ in both, and no such range is 0.05 eV wide. Within that stretch it comes nearest at 1.00 eV, where ε is −1.8 + 22i across c and 3.0 + 35i along c."]}, "run_times": {"this_property": ["r²SCAN single point with independent-particle optics (8 atoms, 726 k-points, 363-point k-mesh for the optics, 125 bands, k·p interpolation between the k-points, spin-polarised): 3.3 min on 4 vCPUs (Intel Xeon)."]}}